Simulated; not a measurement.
{"formula": "C20H10O2", "space_group": "C2/c", "property": "Bader charges", "method": {"name": "r²SCAN+rVV10, with Bader's analysis of the density", "program": "our DFT code", "known_error": "In our tests on over 100 crystals, our DFT code's and VASP's mean charges of an element differed by 0.01 e in the median, and by about 0.3 e at most, in perchlorates, where our DFT code's match a calculation with all the electrons."}, "notes": ["Sites are numbered by element in the order of the structure's list, and are given only where an element's atoms differ by 0.05 e or more.", "A Bader charge is not an oxidation state: in a salt it's usually smaller, and in an alloy it also counts how the atoms share the space.", "Our own script averages the atoms' charges, and gives any maximum of the density on a bond between two like atoms of a non-metal or metalloid to those atoms."], "caution": "The crystal's structure or ground state is in some doubt; see the notes after the results.", "values": {"mean_charges_e": {"C": 0.09, "H": 0.06, "O": -1.18}, "charges_of_unlike_sites_e": {"C1": 0.01, "C2": -0.04, "C3": -0.02, "C4": 0.46, "C5": 0.47, "C6": -0.03, "C7": -0.04, "C8": 0.02, "C9": 0.03, "C10": 0.0, "H1": 0.07, "H2": 0.1, "H3": 0.04, "H4": 0.05, "H5": 0.06}, "mean_basin_volumes_Å3": {"C": 10.1, "H": 6.9, "O": 13.5}}, "structure": {"cell": {"a": 15.693, "b": 4.883, "c": 15.862, "beta": 90.29}, "sites": [["C", "8f", 0.0712, 0.1199, 0.3773], ["C", "8f", 0.1057, 0.3228, 0.3243], ["C", "8f", 0.1085, 0.4167, 0.582], ["C", "8f", 0.1256, 0.033, 0.9268], ["C", "8f", 0.1443, 0.3838, 0.0292], ["C", "8f", 0.1612, 0.2551, 0.631], ["C", "8f", 0.1919, 0.3723, 0.3203], ["C", "8f", 0.2144, 0.0101, 0.423], ["C", "8f", 0.2312, 0.3493, 0.0268], ["C", "8f", 0.2488, 0.2144, 0.3695], ["H", "8f", 0.003, 0.0884, 0.3813], ["H", "8f", 0.04, 0.3895, 0.5819], ["H", "8f", 0.0627, 0.4463, 0.2864], ["H", "8f", 0.1339, 0.0999, 0.6719], ["H", "8f", 0.2168, 0.5312, 0.2797], ["O", "8f", 0.091, 0.2258, 0.98]], "relaxed_in": "r²SCAN+rVV10", "starting_structure": "a measured one from the Crystallography Open Database"}, "ground_state": {"method": "r²SCAN+rVV10", "program": "our DFT code", "energy_above_hull_meV_per_atom": 206, "magnetic_order": "none"}, "notes_on_the_results": {"notes": ["The remaining notes are on the crystal's structure and ground state.", "Its volume ends 5% smaller than in the measured structure from which it began. The calculation leaves out thermal and zero-point expansion.", "In our tests on crystals of molecules, so narrow a gap in r²SCAN+rVV10 was typically 25 to 40% narrower than HSE06's, which may itself be too narrow."]}, "run_times": {"this_property": ["Our DFT code, r²SCAN+rVV10 single point with Bader charges (64 atoms, 80 k-points): 21 s on 16 vCPUs (AMD EPYC)."]}}